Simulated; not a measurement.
{"title": "Mo dissolved in Al", "series": ["Guests in Al, on the host's site", "Mo in elemental metals, on the host's site"], "method": "Plane-wave PAW DFT in our DFT code, in a neutral periodic cell of the ideal crystal, of fixed size, at 0 K, with no zero-point energy or spin–orbit coupling. The learned potential PET-MAD-S 1.6 proposed starting structures, and gives none of the values. r²SCAN relaxed them with quicker settings: a 2×2×2 k-mesh, a smearing of 0.2 eV, coarser grids, larger cores for a host's late metals, and plane waves that fade out around 390 eV. r²SCAN's energies are single points at those structures, on a 9×9×9 mesh (interpolated from a coarser one) with that cutoff at 450 eV and a search for lower electronic and magnetic states, and are extrapolated from a smearing of 0.1 eV to none. PBEsol, RPBE and optB86b-vdW gave single points on the coarse mesh, with spin only where r²SCAN has moments and with those structures stretched to each one's own lattice, and take r²SCAN's correction for the mesh.", "definitions": "A solution energy is that of putting one guest atom in the crystal, and is positive where that costs energy. The guest comes from body-centred cubic Mo. A removed host atom joins the host. A relaxation volume is by how much the defect would swell a free crystal, from the cell's pressure. The strain energy is roughly what that swelling would take off the solution energy, and hasn't been taken off. A route's highest saddle includes the making of any vacancy, and so is its activation energy in equilibrium, along its easiest direction. Routes and sites that aren't listed aren't compared, and may be lower.", "known_errors": "These solution energies haven't been checked against measurements. In metals, solutes' activation energies by vacancies were on average 6% off the measured ones, and their differences 74%. That misses our mark for the differences. In tests, a final mesh 1.6 times as dense moved 9 solution energies by 0.03 eV on average (0.9% of their size, and 0.06 eV at most). Cells of twice the size moved 15 solution energies by 0.05 eV on average (1.4% of their size, and 0.19 eV at most). VASP in our DFT code's place moved 9 solution energies by 0.01 eV on average (0.3% of their size, and 0.03 eV at most).", "host": {"name": "Al", "structure": "face-centred cubic", "space_group": "Fm-3m (225)", "r²SCAN lattice constants, Å": [3.995, 3.995, 3.995], "r²SCAN bulk modulus, GPa": 91, "supercell": "108 sites, at least 11.98 Å from their images"}, "sites": {"on the Al site": {"solution energy, eV": {"r²SCAN": -0.89, "PBEsol": -0.7, "RPBE": -0.69, "optB86b-vdW": -0.66}, "agreement": "r²SCAN, PBEsol, RPBE and optB86b-vdW put it from -0.89 to -0.66 eV, a spread of 26% of r²SCAN's value.", "in r²SCAN": {"guest's nearest atoms' distances, Å": {"Al": [2.78, 2.78, 2.78, 2.78, 2.78, 2.78, 2.78, 2.78, 2.78, 2.78, 2.78, 2.78]}, "guest's moment, μB": 0.0, "relaxation volume, Å³": -3.2, "those distances in the perfect crystal, Å": {"Al": [2.82, 2.82, 2.82, 2.82, 2.82, 2.82, 2.82, 2.82, 2.82, 2.82, 2.82, 2.82]}, "guest's distance from the site, Å": 0.0, "largest move of a host atom, Å": 0.04, "strain energy of the fixed cell, eV": 0.0, "atoms around the guest (x y z from it, Å)": "Al 0.00 -1.97 1.97; Al 1.97 -1.97 0.00; Al -1.97 -1.97 0.00; Al -1.97 0.00 1.97; Al 1.97 0.00 1.97; Al 0.00 -1.97 -1.97; Al -1.97 0.00 -1.97; Al 1.97 0.00 -1.97; Al 0.00 1.97 1.97; Al 1.97 1.97 0.00; Al -1.97 1.97 0.00; Al 0.00 1.97 -1.97"}}}, "compared": {"each route's highest saddle over the guest on its lowest site, eV": {"by vacancies": {"r²SCAN": 3.18, "PBEsol": 2.96, "RPBE": 2.7, "optB86b-vdW": 2.73}}}, "run_times": ["r²SCAN relaxation of the perfect supercell, in our DFT code (108 atoms): 19 s on 16 vCPUs (AMD EPYC).", "r²SCAN single points at the full cutoff, on the fine mesh with a search for lower electronic states, and on the coarse mesh, in our DFT code, 2 runs (108 atoms): 19 to 23 s each on one H100.", "single points in PBEsol, RPBE, optB86b-vdW, in our DFT code, 2 runs (108 atoms): 8 to 10 s each on one H100.", "relaxations of a reference crystal or molecule in each functional, in our DFT code, 4 runs (1 atoms): 5 to 11 s each on 8 vCPUs (AMD EPYC).", "a search for single sites' forms with the learned potential PET-MAD-S 1.6, which only proposes structures (108 atoms): 85 s on 4 vCPUs (Intel Xeon).", "r²SCAN relaxations of one site, in our DFT code (108 atoms): 73 s on 8 vCPUs (AMD EPYC 9755)."]}